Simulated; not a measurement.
{"formula": "TeO2", "space_group": "P2_12_12_1", "property": "point defect", "of": {"defect": "interstitial H"}, "method": {"name": "r²SCAN supercell at one k-point, searched from several starting structures in PBEsol, corrected for its size, and set against HSE06's band edges", "program": "VASP 6.6.1, with our DFT code for the band edges and the permittivity, and pydefect 0.10.1 for the correction", "known_error": "Hydrogen's levels were 0.07 eV from measured ones on average in eight semiconductors, though in wide gaps it came out deep where a shallow state is also seen; formation energies were 0.5 eV off for Schottky and Frenkel pairs, nearly all in halides, and a like calculation of neutral oxygen vacancies was 0.8 eV off."}, "notes": ["Charges from +1 to −1 were calculated, in a supercell of 48 atoms whose images lie 9.8 Å apart. There, at one mean-value k-point, away from Γ, VASP relaxed 14 defect structures with PBEsol, and then, with r²SCAN, the best at each charge that the defect held. A relaxation stops, often at its first step in the second functional, once it is predicted to gain under 4 meV more in the first or 8 meV in the second, and that gain is counted. One that runs out of steps may have up to 50 meV left. The size correction (after Kumagai and Oba) uses a static permittivity of 11 to 22 by axis.", "Only its likeliest places were calculated, so a lower one may have been missed. Only the nearest neighbours are listed, so longer bonds may be left out. HSE06 often makes so wide a gap too narrow, by a few tenths of an eV or, in the widest, by over 2 eV, so levels may lie further from one edge or both than is given, and one just inside the true gap may be missed. The edges' error also passes into the formation energies of charged states, and of those with a shallow or localised carrier.", "The remaining notes are on the crystal's structure and ground state.", "The gap in r²SCAN is typically 20 to 30% too narrow, by our tests.", "With spin–orbit coupling a gap in r²SCAN is usually too narrow, so it needn't be nearer the real one than the gap without."], "structure": {"cell": {"a": 4.433, "b": 4.882, "c": 8.785}, "sites": [["Te", "4a", 0.1184, 0.0321, 0.3975], ["O", "4a", 0.1712, 0.2464, 0.2246], ["O", "4a", 0.2252, 0.3572, 0.5397]], "relaxed_in": "r²SCAN", "starting_structure": "a measured one from the Crystallography Open Database"}, "values": {"host_band_gap_eV": 4.25, "stable_charges": [1, -1], "transition_levels": [{"charges": "+1/-1", "above_valence_band_eV": 3.19, "below_conduction_band_eV": 1.05}], "formation_energy_with_fermi_level_at_valence_band_top_eV": {"+1": -1.64, "0": 1.76, "-1": 4.75}, "formation_energy_with_fermi_level_in_mid_gap_eV": 0.48, "growth_for_these_energies": {"favours_the_defect": "most", "chemical_potentials_from_elements_at_0_K_eV": {"H": -0.77}, "in_equilibrium_with": ["elemental Te", "solid H₂O from the Materials Project"]}, "capture_of_a_carrier": {"charge_before": -1, "captures": "hole", "zero_phonon_line_eV": 2.98, "relaxation_energy_eV": 2.16, "mean_phonon_energy_meV": null, "huang_rhys_factor": null, "classical_barrier_to_nonradiative_capture_eV": null, "emission_peak_if_radiative_eV": null, "emission_width_at_300_K_eV": null}}, "ground_state": {"method": "r²SCAN", "program": "our DFT code", "energy_above_hull_meV_per_atom": 0, "magnetic_order": "none"}, "notes_on_the_results": {"notes": ["Aligned by the mean electrostatic potential, HSE06's valence-band top lies 0.50 eV below r²SCAN's, and its conduction-band bottom 0.28 eV above r²SCAN's, whose gap is 3.46 eV with the supercell's settings. These values leave out spin–orbit coupling, which narrows the ground state's gap by 0.13 eV. Unless it is said below, a deep level stays put while those edges move, so its depth changes by that edge's shift.", "The level (+1/−1) takes more than one electron at once (negative U), and there the charge 0 lies 0.21 eV higher.", "At a charge of +1, it has 1 O at 0.96 Å. At a charge of −1, it has 1 Te at 1.71 Å.", "From H₂ gas at 1000 K and 1 bar, whatever else that would form, H⁺ costs −1.71 eV with the Fermi level at the valence-band top.", "At a charge of −1 the defect can capture a hole from the valence-band top, which frees 2.98 eV. The atoms then rearrange, by 6.5 amu^½ Å in mass-weighted distance, and give 2.16 eV to phonons, so the emission peaks at 0.82 eV. Of that relaxation, 0.28 eV is the correction for the cell's size, mostly for the ions' polarisation beyond it. The motion and its forces are only those within the cell. An atom moves by 1.5 Å or more, so that distance is too long if a like site lies nearer. By the forces that set off that motion, the phonons' mean energy is 39 meV, and so the Huang–Rhys factor is 55. That makes the band 0.68 eV wide at half its height in the cold, and 0.86 eV at 300 K. The two states' parabolas cross 0.08 eV up, which is the classical barrier to capture without light. Any error in HSE06's gap passes into these energies. This capture is at the level (0/−1), 2.98 eV above the valence-band top and 1.26 eV below the conduction-band bottom. That isn't among the levels above, since the state at a charge of 0 misses being stable by 0.21 eV where it comes nearest. In that state, with one unpaired electron and 58% of the atoms' spin on one Te, it has 1 O at 0.96 Å. One pair of parabolas doesn't describe so long a move, so the phonons' energy, the Huang–Rhys factor and the barrier can't be trusted. By these energies so much of what the capture frees goes to phonons that it would hardly give light, so its peak and width are only for information. In our tests in GaN, this method's emission peaks were 0.15 to 0.9 eV too low.", "H₂ and O₂ are taken as no richer than at 1000 K and 1 bar, and all else is at 0 K. Steam and hydrogen's other gaseous compounds are counted only as solids at 0 K, so in a crystal that hydrogen reduces easily the true formation energy is higher. With the Fermi level less than 1.64 eV above the valence-band top its energy is below zero, so it would form until it had pushed the Fermi level back."]}, "run_times": {"this_property": ["Our DFT code, r²SCAN single point (12 atoms, 48 k-points): 8 s on 4 vCPUs (AMD EPYC).", "Our DFT code, HSE06 single point with band energies (12 atoms, 32 k-points, bands at 4 k-points): 43 s on 16 vCPUs (AMD EPYC).", "Our DFT code, r²SCAN single point with band energies (12 atoms, 108 k-points, bands at 4 k-points): 9 s on 4 vCPUs (AMD EPYC).", "Our DFT code, r²SCAN DFPT Γ-point phonons, permittivity and Born charges with their ground state (12 atoms, 48 k-points, further k-points of its own for the field's response): 21 s on 16 vCPUs (AMD EPYC).", "pydefect, finite-size charge corrections, 16 runs: 2 to 3 s each on 4 vCPUs (AMD EPYC), summing to 35 s.", "Its runs, timed or not, include those on the perfect crystal, and any on an element, but not those behind its hull of competing phases."]}}